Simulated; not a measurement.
{"fragment": "CH3CH2CH2", "formula": "C3H7", "face": "HfN(100)", "about": "Part of a network of reactions for the thermal atomic layer deposition of HfN on itself. The slab was cut from the crystal at rev-vdW-DF2's lattice (a = 4.529 Å), and is 6.9 Å thick, with its lowest 50% of atoms held and Hf and N outermost. In rev-vdW-DF2 it had the lowest surface energy of 6 endings with the film's own formula, of 6 low-index faces that aren't polar, each in its smallest cell. In rev-vdW-DF2's tests of this slab with Cl, CO and an adatom, a finer k-mesh than the energies' moved an energy of adsorption by up to 0.02 eV (1.1%), a wider cell (where the site was the same) by 0.01 eV (0.6%), and more held layers by 0.07 eV (3.0%), where the percentages are of those energies' mean size. Its low work function can bring the program's warning of density in the vacuum, but 7.5 Å more vacuum moved the energies of NH₃, NH₂ and Br by at most 0.001 eV (0.1% of their binding). Vibrations are taken on a rigid slab, so by the reduced mass the stretch of a bond to one of its N, other than H's, can be a quarter or more too low.", "method": "Plane-wave PAW DFT. rev-vdW-DF2 made the structures and vibrations, from starts that learned potentials proposed, and r²SCAN+rVV10, optB88-vdW and RPBE are single points on those structures. optB88-vdW is close kin to rev-vdW-DF2, so their agreement shows little, and RPBE has no dispersion, so it binds large fragments too weakly. A star marks what is adsorbed. Each fragment is alone in its cell on a clean face, where a film that grows is crowded and rough. Energies are electronic, with no zero-point energy unless they say so. The slab is Hf40N40, with its lowest 40 atoms held, in a cell of 1.03 nm² by 25 Å, with a dipole correction. Its k-mesh is 2×2 shifted for structures and 3×3 for energies, which are extrapolated from a Gaussian smearing of 0.2 eV. Each energy had a search for lower electronic states. rev-vdW-DF2's also tested for a magnet, and the other methods have spin only where it found one. Free molecules and solids were relaxed in rev-vdW-DF2 too, in cells and meshes of their own, and each method has one cutoff for them and the slab. Atoms count as bonded within 1.22 times the sum of their covalent radii plus 0.1 Å, and hollows of different stacking aren't told apart. Wavenumbers are with the slab held still, so by the reduced mass the stretch of a bond to one of its atoms is too low, by up to about half where that atom is much the lighter.", "search": "The learned potential PET-MAD relaxed 112 starts, which were made by docking it at random sites. It then tried 64 changes to the lowest. Another learned potential relaxed 144 more starts. DFT relaxed 5 of the proposed structures.", "known_errors": ["Against 9 binding energies of H, O and small molecules on Ru, Rh and Ir, derived from measurements, the mean absolute error was 0.33 eV (29% of the mean size) in rev-vdW-DF2, 0.49 (43%) in r²SCAN+rVV10, 0.33 (29%) in optB88-vdW and 0.29 (25%) in RPBE. In rev-vdW-DF2, all of them were too strong. RPBE's error is mostly that of NH₃ and two alkanes, which it binds too weakly or not at all. In rev-vdW-DF2, 7 differences between them of over 0.2 eV (0.61 on average) were 25% off, and 100% had the right sign. So rev-vdW-DF2 missed our pass mark (0.2 eV and 25%, with differences under 50% off and 85% right in sign). Trends between faces are barely tested. No measured case had a halogen, a precursor or a large ligand, or was on Mo or a compound.", "A random 75 early fragments were searched again, about three times as hard and from another seed. In rev-vdW-DF2 that found a state over 0.1 eV lower (3% of a mean formation energy) in 6 of them, by at most 0.8 eV. The larger ones among them had had about 50 to 65 starts on PET-MAD, where later ones have 112."], "formation_energy_eV": {"reaction": "3 CH4(g) → CH3CH2CH2* + 2.5 H2(g)", "rev-vdW-DF2": 1.19, "r²SCAN+rVV10": 1.12, "optB88-vdW": 1.03, "RPBE": 2.07, "range": "1.04 eV, 77% of their mean size (0.16 eV without RPBE)", "signs": "agree"}, "in_rev-vdW-DF2": {"bonded": "C to 1 Hf; H to 1 Hf", "bonds_to_the_slab_Å": {"C1–Hf(s)": [2.31], "H8–Hf(s)": [2.33]}, "own_bonds_Å": {"C1–C4": 1.54, "C4–C7": 1.53}, "bader_charge_e": -0.65, "bader_charges_e": {"C1": -0.42, "C4": 0.07, "C7": 0.01}, "work_function_eV": {"clean": 2.87, "with_it": 3.05}, "d_band_centre_of_the_bonded_atoms_when_clean_eV": 1.44, "largest_move_of_a_slab_atom_Å": 0.25, "wavenumbers_cm-1": "60 72 96 139 182 298 353 391 516 756 856 931 944 1041 1102 1173 1251 1301 1305 1371 1421 1431 1466 2805 2834 2868 2880 2901 2953 2993", "poses_and_their_eV_above_it_on_the_structures_mesh": [["C to 1 Hf; H to 1 Hf", 0.0], ["C to 1 Hf", 0.01]], "structure_Å": "C1 0.00 0.00 2.42; H2 -0.33 1.03 2.67; H3 1.05 -0.05 2.76; C4 -0.83 -0.98 3.27; H5 -0.72 -0.75 4.35; H6 -0.44 -2.01 3.15; C7 -2.33 -0.98 2.95; H8 -2.54 -1.66 2.09; H9 -2.93 -1.40 3.77; H10 -2.70 0.03 2.74; Hf(s) 0.08 -0.08 0.11; Hf(s) -2.95 -1.08 -0.13"}, "run_times": ["a search for a fragment's poses with the learned potential PET-MAD (90 atoms): 357 s on 16 vCPUs (AMD EPYC).", "relaxations with a learned potential, and not DFT (90 atoms): 21 s on one shared H100.", "rev-vdW-DF2 relaxation of a slab, 6 runs (80 to 90 atoms): 41 to 335 s each on 16 vCPUs (AMD EPYC).", "rev-vdW-DF2 single point on a slab, with a search for lower electronic states, 3 runs (80 to 90 atoms): 50 to 751 s each on 16 vCPUs (AMD EPYC, Intel Xeon).", "r²SCAN+rVV10 single point on a slab, with a search for lower electronic states, 2 runs (80 to 90 atoms): 185 to 197 s each on 16 vCPUs (AMD EPYC).", "optB88-vdW single point on a slab, with a search for lower electronic states, 2 runs (80 to 90 atoms): 68 to 125 s each on 16 vCPUs (AMD EPYC).", "RPBE single point on a slab, with a search for lower electronic states, 2 runs (80 to 90 atoms): 60 to 251 s each on 16 vCPUs (AMD EPYC, Intel Xeon).", "rev-vdW-DF2 force constants of an adsorbate by finite differences in the DFT code, 2 runs (90 atoms): 718 to 829 s each on 16 vCPUs (AMD EPYC, Intel Xeon)."]}